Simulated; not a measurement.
{"material": "F-43m NiMnSb(100) on P4/mmm TiAlN₂(001) [rock salt (100)]", "family": "joints between two conductors", "design": {"substrate": "TiAlN2", "film": "NiMnSb", "fit": 1}, "method": "One abrupt interface between two stoichiometric slabs in vacuum, at 0 K, with the film strained to the substrate. Indices are on the axes of each space group's standard setting. Each crystal was relaxed beforehand in r²SCAN+rVV10 in VASP. The learned potential PET-MAD ranked its faces and endings, and with D3 chose the arrangement, and but for magnetic metals and some other magnets set the film's thinning and inner displacements and each slab's far face, which DFT holds as they are. r²SCAN+rVV10 in our DFT code (PAW, 480 eV, dipole correction) relaxed up to 6 Å on each side of the interface, and the same atoms of each slab alone, for up to three pairs of endings. The values are those of the pair with the highest work of separation less the cost of its two cuts, which is the potential's less what the bare slabs gain in DFT.", "check_against_measurements": {"summary": "The works were compared with published values for 30 pairs. The 6 pairs of solid elements, whose values rest on estimated surface energies, were 0.27 J/m² off (root mean square), but the 24 of a metal on a carbide, nitride or boride, mostly measured as liquid drops and then raised by 28% (the median by which the solid metals' calculated surface energies exceed their liquids' measured surface tensions), were 1.3 J/m² too high on average, and their differences hardly beat predicting none (1.15 against 1.26 J/m²). The work functions of 41 faces, nearly all of elements, were 0.31 eV off, and 0.11 eV too low on average. Works between other compounds, and the distance, are unchecked. About a fifth of the library was added after this comparison: most of its magnets, ordered alloys and semimetals, every crystal of over 24 atoms, and those with Pr, Nd or a noble gas.", "properties": {"work of separation": {"bar": "missed, with an error in a change of 1.18 J/m², against a bar of 0.45 and 1.44 for predicting no change", "least_change_taken_as_resolved": "1.45 J/m²"}, "contact potential": {"bar": "missed, with an error in a change of 0.41 eV, against a bar of 0.30 and 0.82 for predicting no change", "least_change_taken_as_resolved": "0.45 eV"}}}, "warnings": ["r²SCAN often makes a magnetic metal's moments too large, as it may NiMnSb's.", "Under this face, TiAlN₂'s ordered cell has planes with unlike shares of Al and Ti, where a random alloy's are alike. So its bare levels and the values belong to this ordering and ending, and needn't be the alloy's.", "TiAlN₂ is a small ordered cell, which stands for a crystal whose mixed atoms are usually disordered.", "Nothing tests how far the two crystals would react in time, or whether this interface could be grown. Other faces, endings or oxygen contents can give very different values."], "substrate": {"formula": "TiAlN2", "space_group": "P4/mmm", "lattice_lengths_A": [2.923, 2.923, 4.207], "face": "(001)", "cells_in_the_ending": 1, "outer_planes_before_relaxing": "TiN, AlN at 2.1 Å", "on_the_relaxed_bare_face": "each element's outermost atom lies at a depth of 0.0 Å for N, 0.0 Å for Ti and 2.1 Å for Al", "bare_work_function_eV": 1.64}, "film": {"formula": "NiMnSb", "space_group": "F-43m", "lattice_lengths_A": [5.867, 5.867, 5.867], "face": "(100)", "cells_in_the_ending": 1, "outer_planes_before_relaxing": "Ni, MnSb at 1.5 Å, Ni at 2.9 Å", "on_the_relaxed_bare_face": "each element's outermost atom lies at a depth of 0.0 Å for Ni, 1.3 Å for Sb and 1.4 Å for Mn", "note": "The lattice lengths are the unstrained crystal's, and the bare levels the strained film's.", "bare_work_function_eV": 3.86}, "fit": "1 cell of NiMnSb(100) on 2 of TiAlN₂(001), with [01-1] along [110], in 17.1 Å² and 36 atoms; the film is strained by −0.3% and −0.3% in the plane and +0.4% along its normal", "values": {"work_of_separation_J_per_m2": 3.78, "shortest_distance_across_A": 1.89, "contact_potential_eV": 2.22}, "standard_errors": {}, "definitions": {"work_of_separation_J_per_m2": "The energy to part the interface into two relaxed slabs, with the film still strained.", "shortest_distance_across_A": "The shortest distance between an atom of the substrate and one of the film.", "contact_potential_eV": "The film's work function less the substrate's, on the bare faces that join."}, "search": ["the learned potential PET-MAD, with D3's dispersion, relaxed 32 placings of 4 pairs of endings, and has a work of separation of 3.66 J/m² for this one", "TiAlN₂ ends, before relaxing and in one cell of its face, in TiN, AlN at 2.1 Å", "NiMnSb ends, before relaxing and in one cell of its face, in Ni, MnSb at 1.5 Å, Ni at 2.9 Å", "TiAlN₂'s indices are on its ordered cell's axes, and its (001) is the (100) face of its parent rock salt", "the potential has no spin, and was given Ti in place of Mn", "in the search, magnetic NiMnSb kept its bulk's structure throughout"], "other_endings": ["in the same DFT with TiAlN₂ ending in AlN, TiN at 2.1 Å, which ranks 1.06 J/m² behind: contact potential +1.30 eV and work of separation 2.71 J/m², with a bare work function of 2.56 eV for TiAlN₂ and Ni–N nearest across (its joined cell's furthest atom, of Al, moved 0.42 Å)", "in the same DFT with NiMnSb ending in MnSb, Ni at 1.5 Å, MnSb at 2.9 Å, which ranks 2.09 J/m² behind: contact potential +2.70 eV and work of separation 1.74 J/m², with a bare work function of 4.34 eV for NiMnSb and Mn–N nearest across (its joined cell's furthest atom, of N, moved 0.27 Å)"], "bonding": "shortest distance across 1.89 Å (Ni–N, the film's atom first); contacts within 1.17 times their covalent radii and 0.7 Å of both atoms' shortest: Ni–N 5.9 per nm² at 1.89 Å, Sb–Ti 5.9 per nm² at 3.00 Å, Mn–Ti 5.9 per nm² at 3.06 Å", "magnetism": ["bulk NiMnSb is ferromagnetic, with 3.9 µB on Mn and 4.0 µB for each formula unit, which came lowest from 9 collinear starts in VASP's r²SCAN before it was relaxed, by 77 meV for each magnetic atom; longer and non-collinear orders weren't tried, and the real crystal's may differ", "in our DFT code's spheres, which differ from VASP's, its magnetic atoms nearest the interface have 3.8 µB on Mn, against 3.9 µB on Mn at the bare face; inside the slab they have 3.8 µB on Mn", "with spins started as in the bulk, the joined cell has 16.4 µB, and its parts 17.0"], "moments_of_the_structures_atoms_bohr_magnetons": [-0.0, 0.0, -0.01, -0.0, 0.0, -0.0, 0.08, 0.01, 0.0, -0.0, -0.16, 0.01, -0.0, 0.0, -0.02, -0.0, 0.0, 0.0, 0.08, 0.01, -0.0, 0.0, -0.0, 0.0, 4.09, -0.09, 0.13, 3.84, -0.06, 0.18, 3.83, -0.06, 0.25, 3.84, -0.03, 0.26], "structure": {"cell_A": [[2.923, 2.923, 0.0], [-2.923, 2.923, 0.0], [0.0, 0.0, 35.84]], "symbols": "Al N Ti N Al N Ti N Al N Ti N Al N Ti N Al N Ti N Al N Ti N Mn Sb Ni Mn Sb Ni Mn Sb Ni Mn Sb Ni", "substrate_atoms": 24, "positions_from_the_learned_potential_A": [[-0.0, 0.0, 6.73], [1.46, 1.46, 6.64], [1.46, 1.46, 8.8], [2.92, 2.92, 8.81], [0.0, 0.0, 10.89], [1.46, 1.46, 10.89], [-1.46, 4.38, 12.97], [-2.92, 2.92, 12.95], [-2.92, 2.92, 15.05], [-1.46, 4.38, 15.02], [-1.46, 4.38, 17.16], [0.0, 5.84, 16.99], [-0.0, 2.93, 6.73], [1.46, 4.39, 6.64], [1.46, 4.38, 8.8], [-0.0, 2.92, 8.81], [-0.0, 2.92, 10.89], [1.46, 4.39, 10.89], [1.46, 4.38, 12.97], [0.0, 2.92, 12.94], [0.0, 2.92, 15.07], [-1.46, 1.46, 15.04], [1.46, 4.38, 17.22], [0.0, 2.92, 17.0], [-1.46, 1.46, 29.2], [-1.46, 4.39, 29.2], [0.0, 2.93, 27.73], [-1.46, 4.39, 26.25], [-1.46, 1.46, 26.25], [-2.92, 2.93, 24.78], [-1.46, 1.46, 23.31], [-1.46, 4.39, 23.31], [0.0, 2.93, 21.84], [-1.46, 4.39, 20.36], [-1.46, 1.46, 20.36], [-2.92, 2.93, 18.89]], "relaxed_positions_A": [[-0.0, 0.0, 6.73], [1.46, 1.46, 6.64], [1.46, 1.46, 8.8], [2.92, 2.92, 8.81], [0.0, 0.0, 10.89], [1.46, 1.46, 10.89], [-1.46, 4.39, 13.0], [-2.92, 2.92, 12.96], [-2.92, 2.92, 15.13], [-1.46, 4.39, 15.07], [-1.46, 4.39, 17.31], [0.0, 5.85, 17.06], [-0.0, 2.93, 6.73], [1.46, 4.39, 6.64], [1.46, 4.38, 8.8], [-0.0, 2.92, 8.81], [0.0, 2.92, 10.89], [1.46, 4.39, 10.89], [1.46, 4.39, 13.0], [0.0, 2.92, 12.96], [0.0, 2.92, 15.15], [-1.46, 1.46, 15.07], [1.46, 4.39, 17.35], [0.0, 2.93, 17.08], [-1.46, 1.47, 29.18], [-1.46, 4.39, 29.18], [0.0, 2.93, 27.7], [-1.46, 4.39, 26.23], [-1.46, 1.47, 26.23], [-2.92, 2.93, 24.76], [-1.46, 1.47, 23.27], [-1.46, 4.39, 23.31], [0.0, 2.93, 21.83], [-1.46, 4.39, 20.37], [-1.46, 1.47, 20.34], [-2.92, 2.93, 18.94]], "largest_force_eV_per_A": 0.033}, "run_times": ["structure search with the learned potential PET-MAD and D3 (36 atoms): 85 s on 16 vCPUs (AMD EPYC).", "r²SCAN+rVV10 relaxation of a slab in our DFT code, 7 runs (12 to 36 atoms): 21 to 365 s each on 16 vCPUs (AMD EPYC, Intel Xeon).", "r²SCAN+rVV10 single point of a slab in our DFT code, 7 runs (12 to 36 atoms): 11 to 137 s each on 16 vCPUs (AMD EPYC, Intel Xeon)."]}